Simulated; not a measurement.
{"material": "amorphous Mo₇₄Si₂₆", "nominal_atomic_percent": {"Mo": 74.0, "Si": 26.0}, "how_its_cells_were_made": "The learned potential PET-MAD-S 1.6 cooled 6 melts of about 100 atoms (starting temperature 2300 to 2700 K) at 25 to 29 K/ps, with its pressure corrected to DFT's, to 45% of their starting temperature, and then to 300 K in a few ps. VASP, in r²SCAN at one k-point, without spin, then relaxed each glass's atoms and volume at 0 K. So fast a quench leaves more disorder than a real glass has, and the composition may really crystallise or unmix.", "cells": 6, "density": {"method": "The volume that VASP's r²SCAN gave after the learned potential's quench.", "known_error": "Against 31 measured amorphous metals it was 3% high on average, and its root-mean-square error in a change was 9%.", "g_per_cm3": 8.6}, "resistivity": {"method": "Calculated by the Kubo–Greenwood formula, in r²SCAN without spin, by our plane-wave PAW DFT code, at 500 eV on a shifted 3×3×3 mesh. The formula's delta function is broadened to a half-width of 0.1 eV at 1/e of its height. The cells' conductivities are averaged over the axes and then over the cells. The structure is VASP's relaxed one, with no thermal motion, so the temperature enters only by the Fermi function. Spin–orbit coupling, localisation beyond the cell, and a real sample's impurities, voids and surfaces are left out.", "known_error": "It narrowly missed our bar on 93 measured amorphous metals with under 40% of Mn, Fe and Co. It was about 10% low on average, and the root-mean-square error of the logarithm was 26% (32% among films), against 53% for one constant. By a split made afterwards, the 71 that are based on transition metals give 21% against 28%, with 83% of clearly different pairs in the right order, where our bar is 85%. All ten that measure over 300 µΩ cm came out at 0.4 to 0.7 of that. Only one of the 93 held nitrogen, and none was a boride or phosphide of an early transition metal.", "numerical_tests": "In tests on other cells, a 4×4×4 mesh moved seven resistivities by −2 to +7%. In PBEsol, 200 atoms moved three glasses' by about 1%, and raised a better conductor's by 19%. Our own sum on VASP's matrix elements agreed within 3% in three cells, in r²SCAN and PBEsol.", "cautions": ["Some of these results are doubtful; see the notes after them."], "at_300_k_microohm_cm": 153.0, "its_standard_error_over_the_cells": 2.0, "by_cell_microohm_cm": {"1": 160.0, "2": 157.0, "3": 143.0, "4": 153.0, "5": 154.0, "6": 152.0}, "at_other_broadenings_microohm_cm": {"0.05 eV": 160.0, "0.2 eV": 148.0, "0.4 eV": 139.0}, "notes_on_the_results": {"cautions": ["In cells 2, 3, 4, 5 and 6, the program found no broadening at which the conductivity is level at 300 K.", "Among the checked alloys that were calculated at 100 to 200 µΩ cm, one constant did as well as this method (22%), so a small difference from another such alloy may not be real."]}}, "thermal_conductivity": {"method": "The electrons' part is from the same Kubo–Greenwood sums, in r²SCAN without spin, by our plane-wave PAW DFT code. The vibrations' part is by the harmonic theory of Allen and Feldman, in r²SCAN without spin, by our plane-wave PAW DFT code. That relaxed the atoms of cells 1 and 2 again, and found the force constants by perturbation theory, at 500 eV and Γ with the levels smeared by 0.2 eV. They were interpolated to 4×4×4 wavevectors, and the theory's delta function was given a standard deviation of 0.62 to 0.63 meV. The structure is frozen at every temperature. Anharmonicity and the long free paths of sound waves are left out.", "known_error": "It failed our check on 17 totals from laboratories, with a root-mean-square error of the logarithm of 44%, against 42% for a guess from one resistivity for all. Without one paper's three Fe–Sn films, whose values are indirect, those are 27 and 39%. By a split made afterwards, the seven non-magnetic ones, all bulk glasses of Zr or Pd, give 9 and 15%, but are too few to judge by. The electrons' part has the resistivity's error. In five non-magnetic glasses the vibrations' part was 0.4 to 0.8 of what the measured total leaves after the Wiedemann–Franz law. Only room temperature was compared.", "total_at_300_k_w_per_m_k": 5.55, "electrons_part_at_300_k_w_per_m_k": 4.86, "their_lorenz_number_v2_per_k2": 2.48e-08, "vibrations_part_at_300_k_w_per_m_k": 0.69, "total_by_temperature_w_per_m_k": {"100 K": 2.12, "150 K": 3.02, "200 K": 3.87, "250 K": 4.71, "300 K": 5.55, "400 K": 7.25, "500 K": 8.98, "600 K": 10.7}}, "thermopower": {"method": "The same Kubo–Greenwood sums, in r²SCAN without spin, by our plane-wave PAW DFT code.", "known_error": "It isn't converged in the mesh or the broadening, and halving or doubling that flipped its sign in about a third of 270 alloys. In three papers' nine glasses, eight of them based on Ca or Ga, its sign was right, and its root-mean-square error was 4 µV/K, against 6 for guessing zero. It didn't follow their changes with composition.", "at_300_k_microvolt_per_k": -1.5, "its_standard_error_over_the_cells": 2.0, "at_other_broadenings_microvolt_per_k": {"0.05 eV": -1.1, "0.2 eV": -0.9}}, "density_of_states": {"method": "Our sums over the same levels, in r²SCAN without spin, by our plane-wave PAW DFT code, each broadened by exp(−x²/s²) with s = 0.15 eV, and counting both spins.", "known_error": "It wasn't checked against measurements. A measured Sommerfeld coefficient is larger than the bare one, by the electrons' coupling to vibrations and spins.", "at_the_fermi_level_per_ev_and_atom": 0.64, "bare_sommerfeld_coefficient_mj_per_k2_and_mole_of_atoms": 1.5, "by_depth_below_the_fermi_level_per_ev_and_atom": {"0.5 eV": 0.73, "1 eV": 0.8, "1.5 eV": 0.9, "2 eV": 0.99, "2.5 eV": 1.05, "3 eV": 1.07, "3.5 eV": 0.97, "4 eV": 0.84, "4.5 eV": 0.72, "5 eV": 0.59, "5.5 eV": 0.5, "6 eV": 0.41, "6.5 eV": 0.02, "7 eV": 0.0, "7.5 eV": 0.0, "8 eV": 0.06}}, "thermodynamics": {"method": "Our harmonic sums over the modes of cells 1 and 2, in r²SCAN without spin, by our plane-wave PAW DFT code, at constant volume and with no part for electrons or spins.", "known_error": "They weren't checked against measurements. They leave out anharmonicity, expansion, the glass transition and the configurational entropy.", "heat_capacity_j_per_g_k": {"100 K": 0.168, "150 K": 0.226, "200 K": 0.258, "250 K": 0.277, "300 K": 0.288, "400 K": 0.301, "500 K": 0.307, "600 K": 0.31}, "vibrational_entropy_at_300_k_j_per_k_and_mole_of_atoms": 29.0, "zero_point_energy_mev_per_atom": 39.4}, "run_times": ["r²SCAN ground state and Kubo–Greenwood sums in our DFT code, 6 runs (100 atoms): 175 to 215 s each on 16 vCPUs (AMD EPYC).", "r²SCAN relaxation, perturbation theory and Allen–Feldman sums in our DFT code, 2 runs (100 atoms): 552 to 672 s each on 16 vCPUs (AMD EPYC)."]}